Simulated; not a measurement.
{"series": "Permittivity and gap: perovskite CaTiO₃ with 2 Sr for Ca and 2 M for Ti in 8 formula units, with its cations in a quasi-random order, stress-free", "what_changes": "M", "about": "These values are gathered from the members' own records, and the series may have further members that aren't given here. A pair of members is compared in the methods that have both. The methods disagree on it if two put it in opposite orders, each by more than any stated margin, and it's otherwise too close to tell if one is within that margin. Signs are counted likewise. A percentage is null where the mean size is within the margin. Agreement between methods doesn't show that they're right.", "quantities": [{"quantity": "1000 over the mean static permittivity", "methods_and_checks": ["DFT in VASP at 0 K, in small ordered cells, from structures that the learned potential PET-MAD proposed. Each functional has its own relaxations. A ferroelectric cell's permittivity is that of one frozen domain. So a dopant or strain that makes it more polar can lower it here, and yet raise it at room temperature, by bringing the Curie point nearer. No such permittivity has a check against measurements. Of the checks against measurements that bear on such cells, r²SCAN+rVV10 passed 2 and missed 3, as the members' records say. It missed the check of changes with doping and alloying. A doped cell is one arrangement in one shape of cell, either of which can decide the sign of a change. Undoped CaTiO₃'s permittivity in r²SCAN+rVV10 is about 290 to 590 along its axes, against a measured 170 at room temperature (quoted by Železný and others)."], "members": [{"member": "Hf", "note": "As the cell repeats, its added Sr and Hf atoms form endless rows of sites under 4 Å apart. Its own record lists a doubt."}, {"member": "Zr", "note": "As the cell repeats, its added Sr and Zr atoms form endless rows of sites under 4 Å apart. Its own record lists a doubt."}]}, {"quantity": "the permittivity between fields of ±1 MV/cm along the most polarisable axis", "methods_and_checks": ["DFT in VASP at 0 K, in small ordered cells, from structures that the learned potential PET-MAD proposed. Each functional has its own relaxations. Of the checks against measurements that bear on such cells, r²SCAN+rVV10 passed none and missed 1, as the members' records say. A doped cell is one arrangement in one shape of cell, either of which can decide the sign of a change."], "members": [{"member": "Hf", "note": "As the cell repeats, its added Sr and Hf atoms form endless rows of sites under 4 Å apart. Its own record lists a doubt."}, {"member": "Zr", "note": "As the cell repeats, its added Sr and Zr atoms form endless rows of sites under 4 Å apart. Its own record lists a doubt."}]}, {"quantity": "the gap, in eV", "methods_and_checks": ["DFT in VASP at 0 K, in small ordered cells, from structures that the learned potential PET-MAD proposed. Each functional has its own relaxations, but for the hybrids and any G₀W₀, which are on the r²SCAN+rVV10 structures. Of the checks against measurements that bear on such cells, HSE06 passed 1 and missed none, as the members' records say. A doped cell is one arrangement in one shape of cell, either of which can decide the sign of a change."], "members": [{"member": "Hf", "note": "As the cell repeats, its added Sr and Hf atoms form endless rows of sites under 4 Å apart. Its own record lists a doubt.", "r²SCAN+rVV10": 3.09, "PBEsol": 2.7, "LDA": 2.68, "HSE06": 4.27, "dielectric-dependent hybrid": 4.4}, {"member": "Zr", "note": "As the cell repeats, its added Sr and Zr atoms form endless rows of sites under 4 Å apart. Its own record lists a doubt.", "r²SCAN+rVV10": 3.08, "PBEsol": 2.68, "LDA": 2.67, "HSE06": 4.25, "dielectric-dependent hybrid": 4.37}], "agreement": {"margin": 0.02, "all methods": {"on_each_member's_sign": {"agree": 2, "disagree": 0}, "on_each_pair's_order": {"agree": 0, "disagree": 0, "too_close_to_tell": 1}}, "PBEsol against r²SCAN+rVV10": {"on_each_member's_sign": {"agree": 2, "disagree": 0}, "on_each_pair's_order": {"agree": 0, "disagree": 0, "too_close_to_tell": 1}, "mean_difference": -0.395, "mean_absolute_difference_as_percent_of_the_mean_size": 12.8, "mean_absolute_difference_in_changes_between_members_as_percent_of_their_mean_size": null}, "LDA against r²SCAN+rVV10": {"on_each_member's_sign": {"agree": 2, "disagree": 0}, "on_each_pair's_order": {"agree": 0, "disagree": 0, "too_close_to_tell": 1}, "mean_difference": -0.41, "mean_absolute_difference_as_percent_of_the_mean_size": 13.3, "mean_absolute_difference_in_changes_between_members_as_percent_of_their_mean_size": null}, "HSE06 against r²SCAN+rVV10": {"on_each_member's_sign": {"agree": 2, "disagree": 0}, "on_each_pair's_order": {"agree": 0, "disagree": 0, "too_close_to_tell": 1}, "mean_difference": 1.17, "mean_absolute_difference_as_percent_of_the_mean_size": 38.1, "mean_absolute_difference_in_changes_between_members_as_percent_of_their_mean_size": null}, "dielectric-dependent hybrid against r²SCAN+rVV10": {"on_each_member's_sign": {"agree": 2, "disagree": 0}, "on_each_pair's_order": {"agree": 0, "disagree": 0, "too_close_to_tell": 1}, "mean_difference": 1.3, "mean_absolute_difference_as_percent_of_the_mean_size": 42.1, "mean_absolute_difference_in_changes_between_members_as_percent_of_their_mean_size": null}}}]}